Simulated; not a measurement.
{"formula": "La2Ir3AgSb4", "space_group": "P-4m2", "property": "Bader charges", "method": {"name": "r²SCAN, with Bader's analysis of the density", "program": "our DFT code", "known_error": "In our tests on over 100 crystals, our DFT code's and VASP's mean charges of an element differed by 0.01 e in the median, and by about 0.3 e at most, in perchlorates, where our DFT code's match a calculation with all the electrons."}, "notes": ["Sites are numbered by element in the order of the structure's list, and are given only where an element's atoms differ by 0.05 e or more.", "A Bader charge is not an oxidation state: in a salt it's usually smaller, and in an alloy it also counts how the atoms share the space.", "Our own script averages the atoms' charges, and gives any maximum of the density on a bond between two like atoms of a non-metal or metalloid to those atoms.", "Electrons between the atoms, as in an electride, count as an atom's unless the density has a maximum there.", "The values leave out spin–orbit coupling."], "structure": {"cell": {"a": 4.636, "c": 10.494}, "sites": [["La", "2g", 0, 0.5, 0.2497], ["Ir", "1a", 0, 0, 0], ["Ir", "2g", 0, 0.5, 0.6158], ["Ag", "1b", 0.5, 0.5, 0], ["Sb", "1c", 0.5, 0.5, 0.5], ["Sb", "1d", 0, 0, 0.5], ["Sb", "2g", 0, 0.5, 0.8634]], "relaxed_in": "r²SCAN", "starting_structure": "a calculated one from the Alexandria database"}, "values": {"mean_charges_e": {"La": 1.61, "Ir": -1.23, "Ag": -0.23, "Sb": 0.17}, "charges_of_unlike_sites_e": {"Ir1": -1.1, "Ir2": -1.3, "Sb1": 0.36, "Sb2": 0.36, "Sb3": -0.01}, "mean_basin_volumes_Å3": {"La": 22.7, "Ir": 24.5, "Ag": 19.4, "Sb": 21.8}}, "ground_state": {"method": "r²SCAN", "program": "our DFT code", "energy_above_hull_meV_per_atom": 58, "magnetic_order": "none"}, "run_times": {"this_property": ["Our DFT code, r²SCAN single point with Bader charges (10 atoms, 384 k-points): 53 s on 4 vCPUs (AMD EPYC)."]}}